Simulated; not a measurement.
{"formula": "CsTlMoBr6", "space_group": "P-31c", "property": "relaxed structure and formation energy", "method": {"name": "r²SCAN+U+rVV10 (U = 2.7 eV on Mo)", "program": "our DFT code", "known_error": "On oxides and halides with a U in our tests, it missed measured formation enthalpies by 0.03 eV per atom and volumes by 2% on average. Its competing phases and elements may have used any of our builds. Put on one zero, their energies agreed within 0.13 meV per atom in nine of ten, but about one magnetic run in fifty ended in another state."}, "notes": ["A learned potential took the relaxation's first steps, and DFT finished it. No distortion of lower symmetry was looked for, except any that an order of spins or orbitals brings, so the crystal may be unstable against one.", "The values with spin–orbit coupling rest on a further run, with no atom moved and the spins started along c. All the others leave it out. In our tests on six compounds, our DFT code and VASP differed by 0.01 eV per atom on average in the coupling's effect on the formation energy.", "The hull is built from a list of measured and predicted phases of these elements, in the same method. Most of those were relaxed by a learned potential and then loosely by DFT, which in a few left the potential's cell as it was.", "The energies of the metals with a U, and of O₂, F₂ and Cl₂, each have a shift that is fitted to measured formation enthalpies.", "The formation energy is relative to bcc Cs, hcp Tl, Mo's fitted energy and solid Br₂.", "Our list of phases has no other structure of this formula, so none was compared.", "r²SCAN+U+rVV10 can choose the wrong magnetic order, or give one to a crystal that really has none."], "caution": "Some of these results are doubtful; see the notes after them.", "structure": {"cell": {"a": 7.277, "c": 15.641}, "sites": [["Cs", "2b", 0, 0, 0], ["Tl", "2c", "1/3", "2/3", 0.25], ["Mo", "2d", "2/3", "1/3", 0.25], ["Br", "12i", 0.0387, 0.3799, 0.6523]], "relaxed_in": "r²SCAN+U+rVV10 (U = 2.7 eV on Mo)", "before_relaxation": {"source": "a calculated one from the Alexandria database", "space_group": "P-31c", "cell": {"a": 7.809, "c": 14.755}, "sites": [["Cs", "2b", 0, 0, 0], ["Tl", "2c", "1/3", "2/3", 0.25], ["Mo", "2d", "2/3", "1/3", 0.25], ["Br", "12i", 0.0622, 0.4012, 0.6495]]}}, "values": {"formation_energy_eV_per_atom": -1.045, "energy_above_hull_meV_per_atom": 88, "band_gap_eV": 0.58, "gap_is_direct": false, "least_direct_gap_eV": 1.42, "density_g_per_cm3": 4.23, "volume_Å3_per_atom": 39.85, "magnetic_order": "ferromagnetic", "kind_of_order_is_decided_in_this_method": false, "net_moment_μB_per_formula_unit": 2.0, "formation_energy_with_spin_orbit_eV_per_atom": -1.028, "band_gap_with_spin_orbit_eV": 0.56, "dimensions_of_bonding": 3, "is_polar": false, "nearest_neighbours_Å": {"Mo–Br": 2.61, "Tl–Br": 2.98, "Cs–Br": 3.55}, "neighbours": {"Cs": "6 Br at 3.55 Å [CsBr₆ octahedron, angles 80 to 100°]", "Tl": "6 Br at 2.98 Å [TlBr₆ octahedron, angles 76 to 96°]", "Mo": "6 Br at 2.61 Å [MoBr₆ octahedron]", "Br": "1 Mo at 2.61 Å, 1 Tl at 2.98 Å (Mo–Br–Tl 97°) and 1 Cs at 3.55 Å"}, "lowest_mixture_of_other_formulas": [{"formula": "MoBr3", "space_group": "R-3", "share_of_atoms": 0.296, "formation_energy_eV_per_atom": -0.895, "structure_is_by_analogy": true}, {"formula": "Cs3Mo2Br9", "space_group": "P6_3/mmc", "share_of_atoms": 0.259, "formation_energy_eV_per_atom": -1.465, "structure_is_from": "the Materials Project"}, {"formula": "Cs3Tl2Br9", "space_group": "R-3c", "share_of_atoms": 0.259, "formation_energy_eV_per_atom": -1.289, "structure_is_by_analogy": true}, {"formula": "Tl2Br3", "space_group": "C2/c", "share_of_atoms": 0.185, "formation_energy_eV_per_atom": -0.826, "structure_is_from": "the Materials Project"}], "energy_above_that_mixture_meV_per_atom": 88}, "notes_on_the_results": {"notes": ["Another state ties with parallel spins, which are shown by convention.", "Through its 6 Br, Tl shares edges with 3 Mo. Through its 6 Br, Mo shares edges with 3 Tl. That count leaves out Cs.", "The magnetic order is undecided, since the lowest states are too close to rank with confidence.", "The gap depends on the order: in r²SCAN+U+rVV10 and on the same k-points, another state, with opposed spins and no net moment, has a gap that is 0.07 eV wider.", "Occupations of the d shells' natural orbitals, out of 1 for each spin, with U = 2.7 eV on Mo: Mo, majority 0.97 × 3, 0.40 × 2 and minority 0.30 × 2, 0.10 × 3.", "The band gap runs from the top of the valence bands at a point near k = (0.21, 0.17, 0.25) in the minority spin to the bottom of the conduction bands at Γ in the other. The least direct gap within one spin lies at M. Here k is in the reciprocal axes of the conventional cell.", "The gap in r²SCAN+U+rVV10 may be too narrow, but a U on Mo or W can also open a gap in a crystal that is really a metal."]}, "run_times": {"relaxation_and_ground_state": ["The learned potential PET-MAD, first guess at the structure, which DFT may not use (18 atoms): 15 s on 4 vCPUs (AMD EPYC).", "Our DFT code, r²SCAN+U+rVV10 single point, 2 runs (18 atoms): 27 s (32 k-points, light settings) and 44 s (18 k-points, spin-polarised) on 4 vCPUs (Intel Xeon).", "Our DFT code, r²SCAN+U+rVV10 single point, 12 runs (spin-polarised): from 8 s (18 atoms, 32 k-points, light settings) to 49 s (36 atoms, 16 k-points, light settings) on 16 vCPUs (Intel Xeon), summing to 5.1 min.", "Our DFT code, r²SCAN+U+rVV10 relaxation, 4 runs (18 atoms, spin-polarised): from 16 s (32 k-points, 2 steps) to 1.9 min (32 k-points, 7 steps) on 16 vCPUs (Intel Xeon), summing to 2.9 min.", "Our DFT code, r²SCAN+U+rVV10 single point with band energies, 3 runs (18 atoms, spin-polarised): from 29 s (75 k-points, bands at 31 k-points) to 36 s (75 k-points, bands at 38 k-points) on 16 vCPUs (Intel Xeon), summing to 95 s.", "Our DFT code, r²SCAN+U+rVV10+SOC single point with band energies (18 atoms, 32 k-points, bands at 16 k-points): 44 s on 16 vCPUs (Intel Xeon).", "Together these used 2.8 vCPU-hours."]}}